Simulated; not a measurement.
{"formula": "Rb5KCl6", "space_group": "C2/m", "property": "orbital make-up of the electronic states", "method": {"name": "r²SCAN+rVV10, with Löwdin's projections of the states", "program": "our DFT code", "known_error": "In our tests on 61 crystals, our DFT code and VASP agreed within 0.05 eV on a centre and 1 point on a share nine times in ten, but another choice of orbitals often changes a share by 10 to 60% of itself, and typically moves a centre by 0.1 eV, or by 0.3 for an early metal's d and 0.7 for a metal's p."}, "notes": ["Our DFT code projects the states on free atoms' orbitals, made orthogonal by Löwdin's method, and our own script averages over energy, so counts and shares are approximate.", "A shell's centre is the mean energy of the middle 80% of its filled states, over all its element's atoms, and its marks are the means around their 10% and 90% points. Its count includes its share of the bonds, so a formally empty shell has one too.", "Energies are from the valence-band top, and states are counted down to −17 eV. A shell may have gaps between its marks, so its centre is a mean and needn't be a level. Weight in a distant band can pull a mark far out, and the centre too.", "The shares of the highest filled and the lowest empty state are means over any states that are degenerate with them. Those within 0.3 eV can differ, since a flatter band nearby can outweigh that state.", "These states are calculated without spin–orbit coupling, which would split Rb 4p.", "The remaining notes are on the crystal's structure and ground state.", "The gap of a halide in r²SCAN+rVV10 is typically 25 to 35% too narrow, by our tests."], "caution": "Some of these results are doubtful; see the notes after them.", "structure": {"cell": {"a": 7.959, "b": 13.782, "c": 7.956, "beta": 109.49}, "sites": [["Rb", "2a", 0, 0, 0], ["Rb", "4g", 0, 0.3315, 0], ["Rb", "4h", 0, 0.1663, 0.5], ["K", "2d", 0, 0.5, 0.5], ["Cl", "4i", 0.257, 0, 0.7461], ["Cl", "8j", 0.2442, 0.3373, 0.7451]], "relaxed_in": "r²SCAN+rVV10", "starting_structure": "a calculated one from the Alexandria database"}, "values": {"filled_shells": {"Rb 4p": {"electrons_per_atom": 6.0, "centre_eV": -8.14, "lower_mark_eV": -8.3, "upper_mark_eV": -8.1}, "K 3p": {"electrons_per_atom": 6.0, "centre_eV": -10.87, "lower_mark_eV": -10.9, "upper_mark_eV": -10.9}, "Cl 3p": {"electrons_per_atom": 5.8, "centre_eV": -0.34, "lower_mark_eV": -0.7, "upper_mark_eV": -0.1}}, "shares_within_0.3_eV_of_the_valence_band_top_percent": {"Cl 3p": 98, "the rest": 2}, "shares_within_0.3_eV_of_the_conduction_band_bottom_percent": {"Cl 3p": 2, "the rest": 98}, "shares_of_the_highest_filled_state_percent": {"Cl 3p": 99, "the rest": 1}, "shares_of_the_lowest_empty_state_percent": {"the rest": 100}}, "ground_state": {"method": "r²SCAN+rVV10", "program": "our DFT code", "energy_above_hull_meV_per_atom": 7, "magnetic_order": "none"}, "notes_on_the_results": {"notes": ["The highest energy at which Rb 4p holds most of the states is −8.00 eV, and the next band begins 7.05 eV above that. The highest energy at which K 3p holds most of the states is −10.85 eV, and the next band begins 2.50 eV above that.", "The rest of the states lies in shells that aren't named, such as most elements' outer s, or in no orbital, as between the atoms. At the conduction-band bottom it is so large that the named shells are a poor description. Most metals' empty p shells aren't projected on, so their neighbours' counts and shares take in part of that weight."]}, "run_times": {"this_property": ["Our DFT code, r²SCAN+rVV10 single point with density of states (12 atoms, 4×4×4 k-mesh, 648-point k-mesh for the density of states): 47 s on 16 vCPUs (Intel Xeon)."]}}